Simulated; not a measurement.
{"material": "amorphous Mg₀.₅Si₀.₅O₁.₂₉N₀.₁₄ on monolayer WS₂", "family": "amorphous insulators on monolayer channels", "design": {"channel": "WS2", "host": "Si", "guest": "Mg", "share": 0.5, "nitrogen": 0.1}, "what": "one periodic stack of amorphous Mg₀.₅Si₀.₅O₁.₂₉N₀.₁₄ and monolayer WS₂, with two interfaces", "formula": "Mg28W12H8N8O76S24Si28", "method": "A stack is periodic, with one perfect trigonal prismatic sheet of 12 formula units between the two faces of a film of the insulator. The film was melted and quenched alone by the learned potential PET-MAD, with every mass set to 25 u, and four hydrogens on each face, which extra anions balance (two H₂O in an oxide). Restraints kept it within 21 Å, the anions apart, and each hydrogen on an anion near its face. That potential, with D3's dispersion, laid the sheet on the film and set the stack's height. Then r²SCAN+rVV10 relaxed its atoms for up to about eight steps at Γ, and r²SCAN at one other k-point lined up the sheet and the film's middle by the potentials at their atoms. The insulator's edges are medians over 6 cells of the glass alone, which PET-MAD quenched and r²SCAN relaxed. They are from PBE0 with 1/ε∞ of exact exchange, in one snapshot of PET-MAD's zero-point and 300 K vibrations. The sheet is cut from the 2H crystal, as r²SCAN+rVV10 relaxes that. Its edges are the free sheet's in HSE06, each moved as spin–orbit coupling moves r²SCAN's. The code is our DFT code, but for the crystal, the spin–orbit shifts and the glass's ε∞, which are VASP's. VASP is version 6.6.1, in our patched build r9 for the channel, and its unpatched build for the permittivity. Stacks and cells of the glass are tested by their structures, with limits of our own, and those that fail are left out of the means. A stack fails if its film flew apart in the melt, if its film is polarised, if it holds a molecule of N₂, or if it partly crystallised. A cell of the glass fails for either of the last two reasons, and also counts as partly crystallised if neighbouring cations' bond-order vectors q₆ overlap by over 0.5 on average. One with a bond between two anions is also run in r²SCAN on 2×2×2 k-points, and fails unless it has a gap of at least 0.5 eV there. Any that fail several tests are counted under only one. The method's own check against measurements was made without these tests. A film counts as polarised if its ions' formal charges, such as −2 for O, add up to a dipole of over 15 e Å, or if its potential varies by over 1 eV with depth. That potential is r²SCAN's at the atoms, less the bulk glass's, averaged over each of six layers 3 Å deep, and without the part that the two surfaces share in the median of this design's films.", "check_against_measurements": {"summary": "This method failed its check, against 20 barriers for holes by photoemission on MoS₂ and WS₂ of one or more layers. A change of insulator was 1.31 eV off (root mean square), where 0.5 was allowed and predicting no change gives 1.28. The values were 1.0 eV off, and the worst, one each of TiO₂ and ZnO, 2.5 eV. Three changes of channel on silica were 0.95 eV off, against 0.57. Six conduction edges by internal photoemission were from 0.4 eV too low to 1.4 eV too high. These figures are from before hydrogen was tethered to the anions in the melt. The channel's gap, which the barrier for electrons subtracts, is unchecked, as are the density, the permittivity and the bonds.", "properties": {}}, "caveats": ["A stack has a gap if r²SCAN gives it over 0.3 eV at its one k-point. The others are averaged in, and the mean is unsound if they are the majority.", "By our own rule, a cell is partly crystallised if its cations' strongest Bragg peak is over half a perfect crystal's. Glassy ones have 0.15 to 0.4 of it, and some lie between.", "The hybrid's gaps of these glasses can miss those of real films by about 2 eV either way. Silica's is 9.9 eV against a measured 8.9 (Afanas'ev and Stesmans, 2000).", "The quick quench leaves defects in some films, such as molecules of water, or silicon with under four anions."], "caution": "Some of these results are doubtful; see the notes after them.", "against_photoemission": "This very pair wasn't compared. In the check's SiO₂ on monolayer WS₂, the barrier for holes is 0.97 eV above one group's measured value. In the check's SiO₂ on multilayer WS₂, the insulator's conduction edge over the channel's valence edge is 0.59 eV above one group's measured value, and the barrier for holes is 0.85 eV above one group's measured value. Nitrogen moves the valence edge, and this design may miss by another amount.", "this_stack": {"electron_barrier_ev": 2.059, "hole_barrier_ev": 2.553, "r2scan_gap_at_one_k_point_ev": 2.007}, "mean_of_all_stacks": {"electron_barrier_ev": 2.071, "hole_barrier_ev": 2.54, "percent_with_a_gap": 100.0}, "stacks_in_the_mean": "4 of 16", "partly_crystallised": false, "strongest_bragg_peak_of_the_cations": 0.198, "closest_pair_across_without_hydrogen": {"atoms": "S–O", "angstrom": 2.83}, "hydrogens_on_no_anion": 0, "oxygens_with_two_or_more_hydrogens": 1, "silicons_with_under_four_anions": 0, "quench_ps": 14.4, "structure_from_learned_potential": {"lattice_angstrom": [[10.97, 0.0, 0.0], [-5.485, 9.5, 0.0], [0.0, 0.0, 25.772]], "sites_fractional": [["W", 0.1465, 0.6602, 0.063], ["S", 0.8102, 0.3266, 0.0032], ["S", 0.8109, 0.3264, 0.1232], ["W", 0.3126, 0.9933, 0.0614], ["S", 0.9794, 0.6578, 0.0016], ["S", 0.9785, 0.6614, 0.1223], ["W", 0.1453, 0.1608, 0.0611], ["S", 0.8107, 0.8255, 0.0001], ["S", 0.8123, 0.827, 0.1215], ["W", 0.3123, 0.4931, 0.0628], ["S", 0.9776, 0.161, 0.0014], ["S", 0.9782, 0.1589, 0.1222], ["W", 0.4788, 0.8263, 0.0622], ["S", 0.1462, 0.494, 0.0028], ["S", 0.1453, 0.493, 0.1236], ["W", 0.4782, 0.3264, 0.0618], ["S", 0.1457, 0.9931, 0.0002], ["S", 0.1428, 0.9923, 0.1199], ["W", 0.645, 0.66, 0.0616], ["S", 0.3127, 0.3281, 0.0012], ["S", 0.3116, 0.3246, 0.1227], ["W", 0.8111, 0.9926, 0.0613], ["S", 0.4775, 0.6591, 0.0015], ["S", 0.4801, 0.6604, 0.1229], ["W", 0.6443, 0.1589, 0.0623], ["S", 0.3117, 0.8254, 0.0015], ["S", 0.3133, 0.8287, 0.1233], ["W", 0.8114, 0.4934, 0.0626], ["S", 0.4791, 0.16, 0.0009], ["S", 0.4784, 0.1605, 0.1219], ["W", 0.9772, 0.8256, 0.0606], ["S", 0.6457, 0.493, 0.0014], ["S", 0.6444, 0.4936, 0.1226], ["W", 0.9787, 0.3269, 0.0629], ["S", 0.644, 0.9931, 0.0011], ["S", 0.6459, 0.9934, 0.1225], ["Mg", 0.3757, 0.9479, 0.6646], ["O", 0.0684, 0.5342, 0.3149], ["N", 0.2275, 0.4808, 0.3814], ["N", 0.0294, 0.1608, 0.4859], ["O", 0.6085, 0.9839, 0.3777], ["Mg", 0.4884, 0.2612, 0.4113], ["Mg", 0.7531, 0.7452, 0.8521], ["Si", 0.5409, 0.8298, 0.8481], ["Si", 0.2164, 0.4404, 0.7101], ["Mg", 0.9089, 0.4247, 0.7229], ["Si", 0.8002, 0.6598, 0.4694], ["N", 0.4256, 0.3813, 0.3668], ["O", 0.0888, 0.4367, 0.7405], ["Si", 0.5608, 0.269, 0.7145], ["O", 0.8561, 0.7058, 0.2343], ["O", 0.1798, 0.0091, 0.3308], ["O", 0.9578, 0.35, 0.9113], ["Mg", 0.1202, 0.5947, 0.7873], ["N", 0.5632, 0.2755, 0.4875], ["O", 0.3896, 0.6864, 0.4447], ["Si", 0.5402, 0.3933, 0.3195], ["O", 0.9541, 0.4529, 0.6461], ["Si", 0.9413, 0.7156, 0.7794], ["O", 0.8038, 0.6228, 0.8157], ["O", 0.1926, 0.781, 0.3682], ["Si", 0.191, 0.244, 0.4616], ["O", 0.4734, 0.5444, 0.6148], ["O", 0.8084, 0.0425, 0.7512], ["Si", 0.242, 0.9543, 0.3764], ["O", 0.6505, 0.7848, 0.3548], ["O", 0.95, 0.2026, 0.8307], ["O", 0.1641, 0.4797, 0.8426], ["O", 0.7583, 0.3896, 0.5685], ["O", 0.4707, 0.9235, 0.4958], ["O", 0.6746, 0.6032, 0.513], ["O", 0.5214, 0.7692, 0.786], ["Mg", 0.9039, 0.2031, 0.4338], ["O", 0.1743, 0.8619, 0.6406], ["O", 0.1108, 0.0037, 0.5382], ["O", 0.6977, 0.792, 0.6284], ["Mg", 0.5734, 0.1197, 0.3372], ["N", 0.9148, 0.838, 0.4875], ["O", 0.8928, 0.9426, 0.8303], ["Si", 0.6905, 0.2737, 0.5203], ["Si", 0.0778, 0.405, 0.3425], ["O", 0.9359, 0.305, 0.3712], ["Mg", 0.7052, 0.7746, 0.5468], ["O", 0.3029, 0.189, 0.4717], ["O", 0.9688, 0.9687, 0.6498], ["Si", 0.1874, 0.6988, 0.309], ["Mg", 0.6458, 0.5909, 0.6525], ["O", 0.9272, 0.4363, 0.8181], ["N", 0.3021, 0.0697, 0.8524], ["Mg", 0.9446, 0.9891, 0.7254], ["Si", 0.7403, 0.6971, 0.3535], ["Mg", 0.1915, 0.7582, 0.5783], ["Mg", 0.9673, 0.4748, 0.5102], ["O", 0.821, 0.276, 0.49], ["O", 0.3888, 0.3111, 0.5607], ["Si", 0.0928, 0.8904, 0.4899], ["O", 0.6556, 0.8578, 0.458], ["O", 0.4041, 0.8322, 0.8658], ["O", 0.6137, 0.3116, 0.3476], ["O", 0.0157, 0.3608, 0.565], ["Mg", 0.3575, 0.906, 0.2423], ["Si", 0.827, 0.9546, 0.6234], ["O", 0.0691, 0.0437, 0.2476], ["Si", 0.4182, 0.2326, 0.8267], ["Mg", 0.7411, 0.4189, 0.8155], ["Mg", 0.6682, 0.0453, 0.7007], ["O", 0.5578, 0.387, 0.6765], ["O", 0.1637, 0.2176, 0.3986], ["Si", 0.2723, 0.1943, 0.7285], ["Mg", 0.2748, 0.1597, 0.2632], ["Mg", 0.8469, 0.1734, 0.5677], ["O", 0.3753, 0.0687, 0.5513], ["O", 0.2866, 0.7713, 0.7647], ["O", 0.1225, 0.5383, 0.4644], ["N", 0.4194, 0.2106, 0.7584], ["Si", 0.4763, 0.9983, 0.5503], ["Si", 0.8274, 0.0441, 0.8142], ["O", 0.7284, 0.6446, 0.4128], ["O", 0.9063, 0.8004, 0.736], ["O", 0.8633, 0.0211, 0.3992], ["O", 0.899, 0.8126, 0.3381], ["Si", 0.9624, 0.0053, 0.5154], ["O", 0.5301, 0.0019, 0.2781], ["O", 0.4022, 0.0592, 0.3879], ["Si", 0.8747, 0.5145, 0.6053], ["O", 0.1494, 0.7814, 0.2668], ["O", 0.1541, 0.3228, 0.3097], ["Mg", 0.4667, 0.5098, 0.538], ["Si", 0.6982, 0.9166, 0.3977], ["O", 0.2717, 0.1618, 0.6665], ["Si", 0.0957, 0.4552, 0.614], ["Mg", 0.1531, 0.0198, 0.6165], ["Mg", 0.5242, 0.8501, 0.3159], ["O", 0.133, 0.9336, 0.4268], ["O", 0.5034, 0.7172, 0.537], ["Mg", 0.4403, 0.7067, 0.6181], ["O", 0.4174, 0.8846, 0.5959], ["O", 0.5722, 0.3112, 0.8498], ["Mg", 0.0195, 0.0082, 0.371], ["O", 0.9973, 0.6113, 0.5666], ["O", 0.8279, 0.6045, 0.6401], ["Si", 0.2541, 0.5305, 0.4426], ["Si", 0.5013, 0.797, 0.4844], ["O", 0.2274, 0.6102, 0.605], ["O", 0.1284, 0.085, 0.7569], ["O", 0.2871, 0.3513, 0.7295], ["Mg", 0.2919, 0.8881, 0.8276], ["O", 0.1587, 0.3786, 0.6516], ["Si", 0.413, 0.7531, 0.7408], ["O", 0.7135, 0.3368, 0.7436], ["Mg", 0.3888, 0.3491, 0.6349], ["O", 0.6783, 0.9945, 0.8422], ["Mg", 0.9944, 0.7541, 0.6778], ["O", 0.489, 0.861, 0.6929], ["O", 0.3384, 0.7236, 0.2941], ["O", 0.5434, 0.1286, 0.6847], ["Mg", 0.0237, 0.8593, 0.2758], ["O", 0.3152, 0.0446, 0.2169], ["O", 0.6384, 0.1277, 0.5572], ["O", 0.3305, 0.3188, 0.8369], ["O", 0.9862, 0.625, 0.7408], ["O", 0.5936, 0.739, 0.8791], ["O", 0.7958, 0.0772, 0.643], ["O", 0.6668, 0.5666, 0.3128], ["O", 0.8999, 0.5907, 0.4645], ["O", 0.1705, 0.8056, 0.5023], ["O", 0.3488, 0.602, 0.7096], ["O", 0.4581, 0.3269, 0.2669], ["O", 0.0775, 0.8102, 0.8162], ["N", 0.8411, 0.9841, 0.5582], ["Mg", 0.0926, 0.6828, 0.4349], ["O", 0.2843, 0.4175, 0.4768], ["Si", 0.9932, 0.3582, 0.8504], ["Si", 0.4116, 0.2148, 0.5199], ["Mg", 0.101, 0.0046, 0.827], ["Si", 0.2674, 0.3574, 0.359], ["H", 0.0146, 0.0675, 0.2253], ["H", 0.8727, 0.6575, 0.2063], ["H", 0.7783, 0.635, 0.2552], ["H", 0.2347, 0.0043, 0.1944], ["H", 0.9375, 0.2652, 0.9296], ["H", 0.3191, 0.0741, 0.8915], ["H", 0.2292, 0.4956, 0.8703], ["H", 0.3649, 0.4058, 0.8184]]}, "structure_after_r2scan": {"lattice_angstrom": [[10.97, 0.0, 0.0], [-5.485, 9.5, 0.0], [0.0, 0.0, 25.772]], "sites_fractional": [["W", 0.1139, 0.6461, 0.0606], ["S", 0.7771, 0.3123, 0.0004], ["S", 0.7783, 0.3123, 0.1215], ["W", 0.2801, 0.98, 0.0598], ["S", 0.9463, 0.6444, 0.9992], ["S", 0.9462, 0.6461, 0.1205], ["W", 0.113, 0.1465, 0.0596], ["S", 0.7786, 0.812, 0.9985], ["S", 0.7789, 0.8121, 0.1206], ["W", 0.2799, 0.4796, 0.0606], ["S", 0.9452, 0.146, 0.9995], ["S", 0.9459, 0.1453, 0.1208], ["W", 0.4461, 0.8119, 0.06], ["S", 0.114, 0.4801, 0.0002], ["S", 0.1129, 0.4791, 0.1217], ["W", 0.4461, 0.3124, 0.0596], ["S", 0.1125, 0.9789, 0.9987], ["S", 0.1106, 0.9783, 0.1195], ["W", 0.6122, 0.6456, 0.0597], ["S", 0.2797, 0.3138, 0.9989], ["S", 0.2795, 0.3115, 0.1209], ["W", 0.7786, 0.9784, 0.0598], ["S", 0.4452, 0.6453, 0.999], ["S", 0.4468, 0.6461, 0.1213], ["W", 0.612, 0.1452, 0.0603], ["S", 0.2796, 0.8124, 0.9993], ["S", 0.2809, 0.8141, 0.1214], ["W", 0.7782, 0.479, 0.0603], ["S", 0.4466, 0.1458, 0.9986], ["S", 0.4468, 0.1469, 0.1205], ["W", 0.9447, 0.8115, 0.0594], ["S", 0.6127, 0.4793, 0.9987], ["S", 0.6115, 0.4791, 0.121], ["W", 0.9457, 0.3131, 0.0606], ["S", 0.6118, 0.9784, 0.999], ["S", 0.6127, 0.9786, 0.121], ["Mg", 0.3871, 0.9547, 0.6657], ["O", 0.0787, 0.5335, 0.3125], ["N", 0.2377, 0.4859, 0.3812], ["N", 0.0345, 0.1601, 0.4856], ["O", 0.6189, 0.989, 0.3732], ["Mg", 0.4973, 0.2626, 0.4118], ["Mg", 0.7589, 0.7496, 0.8521], ["Si", 0.5484, 0.8353, 0.8495], ["Si", 0.2287, 0.4485, 0.7107], ["Mg", 0.9201, 0.4304, 0.7253], ["Si", 0.8093, 0.6628, 0.4689], ["N", 0.4364, 0.3855, 0.3679], ["O", 0.1033, 0.4461, 0.7423], ["Si", 0.571, 0.2756, 0.716], ["O", 0.8613, 0.7061, 0.2339], ["O", 0.1905, 0.0083, 0.3309], ["O", 0.9378, 0.3426, 0.9102], ["Mg", 0.1306, 0.6008, 0.7897], ["N", 0.5704, 0.2764, 0.4883], ["O", 0.398, 0.6883, 0.4461], ["Si", 0.5478, 0.3952, 0.32], ["O", 0.9639, 0.4577, 0.6474], ["Si", 0.9508, 0.7213, 0.7802], ["O", 0.8121, 0.6282, 0.8162], ["O", 0.2033, 0.7808, 0.3666], ["Si", 0.1962, 0.2427, 0.4612], ["O", 0.4886, 0.5495, 0.6134], ["O", 0.8193, 0.0481, 0.7514], ["Si", 0.2501, 0.9537, 0.3773], ["O", 0.6585, 0.7876, 0.3525], ["O", 0.9577, 0.2057, 0.8317], ["O", 0.1654, 0.4791, 0.8481], ["O", 0.7671, 0.3929, 0.5693], ["O", 0.4815, 0.9268, 0.4965], ["O", 0.684, 0.6042, 0.5127], ["O", 0.5271, 0.7682, 0.7884], ["Mg", 0.9098, 0.204, 0.4337], ["O", 0.185, 0.8668, 0.6421], ["O", 0.1182, 0.0054, 0.5388], ["O", 0.707, 0.7982, 0.632], ["Mg", 0.5794, 0.124, 0.3354], ["N", 0.9251, 0.8385, 0.4873], ["O", 0.8995, 0.9462, 0.8316], ["Si", 0.6987, 0.2763, 0.5212], ["Si", 0.0887, 0.4079, 0.3424], ["O", 0.9468, 0.3079, 0.371], ["Mg", 0.7135, 0.7685, 0.5517], ["O", 0.3093, 0.189, 0.4714], ["O", 0.9799, 0.9729, 0.6491], ["Si", 0.1969, 0.6988, 0.308], ["Mg", 0.6556, 0.5969, 0.6553], ["O", 0.9371, 0.4422, 0.8174], ["N", 0.3074, 0.0798, 0.8535], ["Mg", 0.9566, 0.9973, 0.7243], ["Si", 0.7471, 0.6987, 0.3532], ["Mg", 0.201, 0.7614, 0.5802], ["Mg", 0.9755, 0.4792, 0.5107], ["O", 0.8293, 0.2788, 0.4906], ["O", 0.3932, 0.3111, 0.5604], ["Si", 0.1027, 0.8906, 0.4913], ["O", 0.6648, 0.8658, 0.4549], ["O", 0.4146, 0.8431, 0.8674], ["O", 0.6237, 0.3158, 0.3475], ["O", 0.025, 0.3642, 0.5659], ["Mg", 0.3556, 0.913, 0.2425], ["Si", 0.8371, 0.9597, 0.6236], ["O", 0.054, 0.048, 0.2646], ["Si", 0.4283, 0.2413, 0.8283], ["Mg", 0.7498, 0.4237, 0.8172], ["Mg", 0.6814, 0.0553, 0.7002], ["O", 0.5676, 0.394, 0.6784], ["O", 0.1728, 0.2199, 0.3977], ["Si", 0.2837, 0.2022, 0.7292], ["Mg", 0.2729, 0.1603, 0.2682], ["Mg", 0.8581, 0.1755, 0.5669], ["O", 0.3835, 0.0701, 0.5519], ["O", 0.2963, 0.7767, 0.7665], ["O", 0.1299, 0.5404, 0.4644], ["N", 0.4297, 0.2183, 0.76], ["Si", 0.4856, 0.0005, 0.5511], ["Si", 0.8357, 0.0477, 0.8143], ["O", 0.735, 0.6473, 0.4125], ["O", 0.9181, 0.8084, 0.7371], ["O", 0.8724, 0.0256, 0.395], ["O", 0.9056, 0.8121, 0.3373], ["Si", 0.9682, 0.0037, 0.5149], ["O", 0.5328, 0.009, 0.2748], ["O", 0.4115, 0.0611, 0.387], ["Si", 0.883, 0.5178, 0.6064], ["O", 0.1532, 0.7779, 0.2657], ["O", 0.1658, 0.3255, 0.3102], ["Mg", 0.4766, 0.5106, 0.5367], ["Si", 0.7072, 0.9213, 0.3947], ["O", 0.2836, 0.1673, 0.6674], ["Si", 0.1038, 0.4585, 0.615], ["Mg", 0.1651, 0.025, 0.6166], ["Mg", 0.5354, 0.8578, 0.3116], ["O", 0.1468, 0.9264, 0.4286], ["O", 0.5177, 0.7223, 0.5367], ["Mg", 0.4499, 0.7091, 0.6176], ["O", 0.4283, 0.8879, 0.5973], ["O", 0.5816, 0.3138, 0.8521], ["Mg", 0.0252, 0.0286, 0.3558], ["O", 0.0064, 0.6145, 0.568], ["O", 0.8364, 0.609, 0.6409], ["Si", 0.262, 0.5331, 0.4431], ["Si", 0.5141, 0.8016, 0.4842], ["O", 0.2369, 0.6131, 0.6061], ["O", 0.1387, 0.0943, 0.7578], ["O", 0.3008, 0.3604, 0.7298], ["Mg", 0.3013, 0.8972, 0.8289], ["O", 0.1672, 0.3828, 0.6531], ["Si", 0.4235, 0.7599, 0.7422], ["O", 0.7234, 0.3431, 0.7453], ["Mg", 0.4018, 0.3538, 0.6345], ["O", 0.6861, 0.9992, 0.8419], ["Mg", 0.004, 0.7593, 0.6783], ["O", 0.502, 0.8722, 0.6962], ["O", 0.3485, 0.7276, 0.2918], ["O", 0.5541, 0.1368, 0.6854], ["Mg", 0.0289, 0.8549, 0.2763], ["O", 0.2942, 0.0394, 0.2179], ["O", 0.6475, 0.1305, 0.5581], ["O", 0.3521, 0.3401, 0.838], ["O", 0.9966, 0.6313, 0.7418], ["O", 0.6022, 0.7463, 0.8815], ["O", 0.8101, 0.0854, 0.6428], ["O", 0.6734, 0.5683, 0.3121], ["O", 0.9088, 0.5929, 0.464], ["O", 0.1804, 0.8062, 0.5054], ["O", 0.3614, 0.611, 0.7093], ["O", 0.4599, 0.3235, 0.2685], ["O", 0.0862, 0.8149, 0.8177], ["N", 0.8466, 0.9815, 0.5581], ["Mg", 0.1036, 0.6885, 0.4355], ["O", 0.2901, 0.4172, 0.4759], ["Si", 0.995, 0.3595, 0.8515], ["Si", 0.4178, 0.2151, 0.5199], ["Mg", 0.1066, 0.0079, 0.8269], ["Si", 0.2792, 0.3629, 0.3602], ["H", 0.0014, 0.0757, 0.2424], ["H", 0.8796, 0.6491, 0.2102], ["H", 0.7834, 0.6397, 0.2564], ["H", 0.2177, 0.9977, 0.1936], ["H", 0.8991, 0.2499, 0.9251], ["H", 0.3231, 0.0814, 0.8926], ["H", 0.2406, 0.4643, 0.8606], ["H", 0.3995, 0.4276, 0.8191]]}, "definitions": "The barrier for holes is the channel's valence edge less the insulator's, and that for electrons is the insulator's conduction edge less the channel's. By our own rule, the glass's valence edge passes over one filled level for every 20 anions, which in oxides usually puts it 0.2 to 0.7 eV under the highest, and with nitrogen can put it further. Its conduction edge passes over up to as many empty levels that are spread over fewer than ten atoms.", "notes_on_the_results": {"caveats": ["The barriers rest on the dipoles of the film's faces, which the potential and the assumed amount of hydrogen set, and the standard errors leave that out. The potential feels no long-range field, and nothing keeps a film unpolarised. So a stack's barriers are for the film's middle, between faces whose own can differ by up to 1 eV in the stacks that count. An insulator that is grown on a sheet may meet it quite differently, and its screening of the sheet's gap isn't included."]}, "run_times": ["r²SCAN and HSE06 on the channel in our DFT code, 2 runs (3 to 12 atoms): 22 to 28 s each on 16 vCPUs (AMD EPYC, Intel Xeon).", "melt, quench and vibrations of the glass with PET-MAD, 6 runs (126 atoms): 2,773 to 2,915 s each on 4 vCPUs (AMD EPYC).", "r²SCAN relaxation of the glass in our DFT code, 6 runs (126 atoms): 111 to 414 s each on 16 vCPUs (AMD EPYC).", "levels of the glass in our DFT code, once with HSE06 and twice with dielectric-dependent PBE0, 6 runs (126 atoms): 285 to 457 s each on 16 vCPUs (AMD EPYC).", "melt and quench of the film with PET-MAD, 16 runs (148 atoms): 2,473 to 2,885 s each on 4 vCPUs (AMD EPYC).", "relaxation of the sheet on the film with PET-MAD and D3, 16 runs (184 atoms): 605 to 832 s each on 4 vCPUs (AMD EPYC).", "r²SCAN+rVV10 relaxation of the stack in our DFT code, 16 runs (184 atoms): 73 to 186 s each on 16 vCPUs (AMD EPYC, Intel Xeon)."]}